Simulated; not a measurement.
{"formula": "ZrPtH", "space_group": "P4/nmm", "property": "electric field gradients and quadrupole couplings", "method": {"name": "r²SCAN", "program": "dft", "known_error": "These runs use's own PAW data, which differ from the ground state's."}, "notes": ["The gradients are for atoms at rest. Vzz is the tensor's principal value of largest size. A coupling is the size of eQVzz/h, for the isotope's tabulated quadrupole moment Q (Stone, IAEA, INDC(NDS)-0833, 2021).", "Spin–orbit coupling is left out, which can move the gradients at and beside Pt. In our tests it moved some heavy elements' by next to nothing, and Bi's in Bi₂Se₃ by over half.", "We haven't compared a gradient at Pt with measurement, so the known error doesn't cover it.", "Our tests had no ²H."], "caution": "Some of these results are doubtful; see the notes after them.", "structure": {"origin_choice": 2, "cell": {"a": 3.457, "c": 6.696}, "sites": [["Zr", "2c", 0.25, 0.25, 0.1867], ["Pt", "2c", 0.25, 0.25, 0.6182], ["H", "2a", 0.75, 0.25, 0]], "relaxed_in": "r²SCAN", "starting_structure": "a calculated one from the Open Quantum Materials Database"}, "values": {"sites": {"Zr": {"Vzz_1e21_V_per_m2": 1.42, "asymmetry": 0.0, "isotope": "91Zr", "quadrupole_coupling_size_MHz": 6.06, "highest_NQR_line_MHz": 1.82}, "Pt": {"Vzz_1e21_V_per_m2": -9.31, "asymmetry": 0.0, "Vzz_axis": "along c (towards a neighbouring Zr)"}, "H": {"Vzz_1e21_V_per_m2": -0.01}}}, "ground_state": {"method": "r²SCAN", "program": "dft", "energy_above_hull_meV_per_atom": 0, "magnetic_order": "none"}, "notes_on_the_results": {"notes": ["By Löwdin's projections in the DFT code, Pt's d orbitals hold 8.95 electrons, and dxy + dx²−y² − (dxz + dyz)/2 − dz² is 0.00, with z along the axis of Vzz. These counts move charge from anions to cations, so they compare only between sites with like neighbours, and to about 0.03 electron. A positive imbalance makes Vzz more positive, but uneven p orbitals, which aren't counted, often outweigh it.", "The gradient at Pt is what is left of large parts that cancel.", "At Zr and H, a coarser mesh of k-points may change the gradient by up to a quarter, or by 0.04 × 10²¹ V/m² where it is small.", "At H the asymmetry comes out as 0.00, and 2H's coupling and highest NQR line as 0.0004 and 0.0003 MHz. Only Vzz is given as a value, and it shows only that the gradient is near zero, since in a metal so small a one may be mostly the k-mesh's noise."]}, "run_times": {"this_property": ["r²SCAN single point with electric field gradients (6 atoms, 5,054 k-points): 73 s on 4 vCPUs (Intel Xeon).", "r²SCAN single point with electric field gradients on a coarser k-mesh as a check (6 atoms, 2,268 k-points): 24 s on 4 vCPUs (Intel Xeon).", "r²SCAN single point (6 atoms, 1,000 k-points): 5 s on 4 vCPUs (AMD EPYC).", "Together these used 6.8 vCPU-minutes."]}}